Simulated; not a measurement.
{"formula": "InGaAs2", "space_group": "P-4m2", "property": "relaxed structure and formation energy", "method": {"name": "r²SCAN+rVV10", "program": "dft", "known_error": "On compounds with a large volume per atom in our tests, it missed measured formation enthalpies by 0.06 eV per atom and volumes by 1.7% on average. Its competing phases and elements may have used one too. Put on one zero, their energies agreed within 0.13 meV per atom in nine of ten, but about one magnetic run in fifty ended in another state."}, "notes": ["A learned potential took the relaxation's first steps, and DFT finished it. No distortion of lower symmetry was looked for, except any that an order of spins or orbitals brings, so the crystal may be unstable against one.", "The hull is built from a list of measured and predicted phases of these elements, in the same method. Most of those were relaxed by a learned potential and then loosely by DFT, which in a few left the potential's cell as it was.", "The formation energy is relative to fcc In, α-Ga and grey As.", "The relaxed crystal is itself among the listed phases, one from the Materials Project."], "caution": "Some of these results are doubtful; see the notes after them.", "structure": {"cell": {"a": 4.136, "c": 5.898}, "sites": [["In", "1a", 0, 0, 0], ["Ga", "1c", 0.5, 0.5, 0.5], ["As", "2g", 0, 0.5, 0.2702]], "relaxed_in": "r²SCAN+rVV10", "before_relaxation": {"source": "a calculated one from the Materials Project", "space_group": "P-4m2", "cell": {"a": 4.225, "c": 5.962}, "sites": [["In", "1a", 0, 0, 0], ["Ga", "1c", 0.5, 0.5, 0.5], ["As", "2g", 0, 0.5, 0.2685]]}}, "values": {"formation_energy_eV_per_atom": -0.377, "energy_above_hull_meV_per_atom": 23, "cohesive_energy_eV_per_atom": 3.33, "band_gap_eV": 0.35, "gap_is_direct": true, "least_direct_gap_eV": 0.35, "density_g_per_cm3": 5.5, "volume_Å3_per_atom": 25.22, "magnetic_order": "none", "dimensions_of_bonding": 3, "is_polar": false, "nearest_neighbours_Å": {"Ga–As": 2.47, "In–As": 2.61}, "neighbours": {"In": "4 As at 2.61 Å [InAs₄ tetrahedron, angles 105 to 112°]", "Ga": "4 As at 2.47 Å [GaAs₄ tetrahedron, angles 107 to 114°]", "As": "2 Ga at 2.47 Å and 2 In at 2.61 Å"}, "lowest_mixture_of_other_formulas": [{"formula": "GaAs", "space_group": "F-43m", "share_of_atoms": 0.5, "formation_energy_eV_per_atom": -0.441, "structure_is_from": "the Materials Project"}, {"formula": "InAs", "space_group": "F-43m", "share_of_atoms": 0.5, "formation_energy_eV_per_atom": -0.36, "structure_is_from": "the Materials Project"}], "energy_above_that_mixture_meV_per_atom": 23}, "measured": ["Measured on Ga0.5In0.5As (alloy, F-43m): band gap 0.72 eV (polycrystal, 300 K, direct, n = 5e16 to 2.5e18 cm-3, photoconductivity).", "Measured on Ga0.5In0.5As (alloy, F-43m): band gap 0.75 eV.", "Measured on Ga0.5In0.5As (alloy): band gap 0.8 eV (polycrystal, 100 K, direct, n = 5e16 to 2.5e18 cm-3, photoconductivity)."], "notes_on_the_results": {"notes": ["With a gap as narrow as this crystal's, r²SCAN+rVV10 can put the wrong valley lowest, as it does in Ge.", "Through its 4 As, In shares corners with 4 In (In–As–In 105°) and 8 Ga. Through its 4 As, Ga shares corners with 8 In and 4 Ga (Ga–As–Ga 114°).", "Another structure of this formula, one from Alexandria in space group I-42d, lies 15 meV per atom below the crystal. That structure has a formation energy of −0.392 eV per atom and 25.1 Å³ per atom, and is listed with 8 atoms in its primitive cell. On its own mesh of k-points, that structure's gap is 0.5 eV in r²SCAN+rVV10 (a full calculation, which looks between those k-points, may find it up to 1 eV narrower, or closed).", "No moments survive from a start with parallel spins.", "The band gap is direct, at Γ.", "In r²SCAN+rVV10, a gap as narrow as this crystal's is often half the real one, or less."]}, "run_times": {"relaxation_and_ground_state": ["r²SCAN+rVV10 single point, 4 runs (4 atoms): from 6 s (108 k-points, light settings) to 12 s (392 k-points) on 4 vCPUs, summing to 35 s.", "r²SCAN+rVV10 relaxation (4 atoms, 245 k-points, 5 steps): 9 s on 4 vCPUs (Intel Xeon 6975P-C).", "r²SCAN+rVV10 single point with band energies, 3 runs (4 atoms, 216 k-points): from 5 s (bands at 3 k-points) to 8 s (bands at 138 k-points) on 4 vCPUs, summing to 19 s.", "Together these used 4.2 vCPU-minutes."]}}